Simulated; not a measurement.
{"property": "binding of a point defect to a dislocation", "host": "Ge", "host_structure": "diamond-cubic", "dislocation": "30° Shockley partial", "burgers_vector": "1/6⟨112⟩, 2.32 Å long", "line": "⟨110⟩", "glide_plane": "{111}", "form": "glide set, with its core atoms paired along the line", "defect": "Pt in place of Ge", "series": ["Substitutes for Ge, and its vacancy, at the 30° Shockley partial in Ge, by defect", "Pt in place of Ge at the dislocations of Ge, by dislocation", "Substitutional Pt at the 30° Shockley partial in diamond-cubic elements, by host"], "definition": "The defect's energy in the perfect crystal less that at its best place found at the core, each over the same cell without it, so that a positive value means attraction. The defect is defined by the atoms added and removed, and may take any shape. The main value has the Fermi level at the middle of each method's own gap, and on each side the charge that HSE06 makes stable there, among those found. The cores' own bands keep their filling.", "cell": "A periodic cell of 576 atoms, 16.1 Å long along the line, has two straight dislocations of opposite sign, joined by a ribbon of intrinsic stacking fault. Each lies 19 Å from the nearest other, and the cell was strained to cancel its mean stress, except along the line. One dislocation takes the defect.", "method": "Plane-wave PAW DFT in our DFT code, at 0 K, with no vibrations or spin–orbit coupling. Every run has a cutoff of 330 eV (the middle of its fade, and below the program's default for many elements), with our DFT code's larger frozen core for Ge, and Gaussian smearing of 0.01 eV. r²SCAN relaxed the structures, at its own lattice. The values in HSE06 and a dielectric-dependent r²SCAN hybrid (5.6% exact exchange, which is 1/ε∞ in r²SCAN) are single points on those. Each supercell's energy follows our DFT code's search for lower electronic states, magnetic ones included. The reference is a perfect supercell of 576 atoms with the same length along the line. Forces are under 0.02 eV/Å, at the k-point (¼, ¼, ¼). Charged cells have Kumagai and Oba's correction, with r²SCAN's static permittivity (a mean of 17.7), and the two cells are aligned by the potential at the atoms farthest from the cores. A charge counts only where our own test finds its carriers bound to the defect, and not spread through the cell or along a core. A carrier that only a hybrid's own relaxation would trap is missed.", "search": "At the core the learned potential PET-MAD made 79 relaxations, from unlike sites and from random leaps. At each charge of the main search another learned potential relaxed 59 starts. DFT relaxed 13 structures: the lowest of those and some sites picked for their strain or bonding, and at other charges its own lowest and some with a bond opened. The perfect crystal was searched likewise, with 5 in DFT.", "known_errors": "This kind of calculation missed its small check against measurements. In Si, r²SCAN binds neutral O 44% and neutral B 90% more strongly than measured, and neutral Au 53% more weakly, though measurements average over sites. A weaker check of sites, mostly against images of nitride alloys, passed with 9 of 10: in eight cases in GaN, AlN and diamond (four from one experiment) r²SCAN puts the solute on the observed side of the core, as its size alone would, and in GaN it picks the dislocation that gathers more Al, but not the one that gathers more Mg. Binding energies in other hosts, and the charge levels, are unchecked. In 15 repeats, a cell with 1.8 times the atoms changed r²SCAN's binding by 0.025 eV (3%) on average, and by up to 0.08 eV (20%) for a charged dopant in GaAs. In 5, a longer line changed it by 0.016 eV (1%) on average. In 29 random cases, two searches from different seeds, one twice as wide and neither with exchanges of atoms, gave main values within 0.05 eV in 25. For a vacancy and an interstitial in SiC they differed by 0.6 and 0.7 eV (19 and 66%). In 6 cases the energy at some charge differed by over 0.1 eV, so the other charges and the levels are less sure. On 67 bindings in 14 semiconductors, r²SCAN in VASP differed by 0.024 eV (2%) on average, and at most by 0.18 eV (43%), for Cu in InP. That leaves out five in which VASP ended in another spin state, and those in which it gave no value. In 58 tests of r²SCAN, PBEsol and RPBE on small cells, these settings gave forces within 0.5% of those at 600 eV with the default cores.", "doubts": ["Some of these results are doubtful; see the notes after them."], "charge": {"at_the_core": -1, "in_the_perfect_crystal": 0}, "binding_energy_eV": {"r²SCAN": 0.92, "HSE06": 1.11, "dielectric-dependent r²SCAN hybrid": 1.0}, "agreement": "All find attraction. They span 0.19 eV, or 19% of their mean size.", "by_charge": {"+2": {"r²SCAN at the core": "leaves holes in a band", "r²SCAN in the perfect crystal": "4 Ge at 2.41 Å, 0.0 μB"}, "+1": {"r²SCAN at the core": "not calculated", "r²SCAN in the perfect crystal": "4 Ge at 2.41 Å, 1.0 μB"}, "0": {"r²SCAN at the core": "4 Ge at 2.42–2.44 Å, 0.0 μB", "r²SCAN in the perfect crystal": "4 Ge at 2.40 Å, 0.0 μB", "binding_eV": {"r²SCAN": 0.92, "HSE06": 1.02}}, "−1": {"r²SCAN at the core": "4 Ge at 2.41–2.42 Å, 1.0 μB", "r²SCAN in the perfect crystal": "4 Ge at 2.38–2.40 Å, 1.0 μB", "binding_eV": {"r²SCAN": 1.09, "HSE06": 1.19}}, "−2": {"r²SCAN at the core": "4 Ge at 2.39–2.40 Å, 0.0 μB", "r²SCAN in the perfect crystal": "4 Ge at 2.37 Å, 0.0 μB, and metastable, as freeing carriers to a band gains 0.16 eV"}}, "charge_levels": {"about": "Transitions between the charges that count, in eV above the perfect crystal's valence edge, so with no shallow, hydrogen-like ones. HSE06 has only the charges that r²SCAN makes stable in or near its gap, at the core or in the crystal. The core's are given only within the window in which the clean core stays neutral, as judged by the clean array's bands and by opening a bond to trap two carriers.", "r²SCAN": {"crystal's_gap": 0.34, "in_the_perfect_crystal": {"+1/0": 0.05, "0/−1": 0.33}, "window": [0.09, 0.23], "at_the_core": {"0/−1": 0.17}, "binding_eV_with_the_Fermi_level_at_the_window's_ends": [0.92, 0.98]}, "HSE06": {"crystal's_gap": 0.77, "in_the_perfect_crystal": {"+1/0": 0.08, "0/−1": 0.47, "−1/−2": 0.67}, "window": [0.11, 0.61], "at_the_core": {"0/−1": 0.3, "−1/−2": 0.44}, "binding_eV_with_the_Fermi_level_at_the_window's_ends": [1.02, 1.36]}}, "by_place": {"about": "r²SCAN's binding at each unlike place that it relaxed, with the charge 0 there and in the perfect crystal.", "columns": ["x from the core's middle (Å)", "y", "the clean site's volume (% over the crystal's)", "nearest atoms", "binding (eV)"], "rows": [[2.1, -0.1, 8.5, "4 Ge at 2.42–2.44 Å", 0.92], [-1.9, 0.0, 8.5, "4 Ge at 2.42–2.43 Å", 0.87], [0.3, 0.8, 2.3, "5 Ge at 2.39–2.98 Å", 0.67], [-0.1, 0.8, 1.7, "4 Ge at 2.39–2.50 Å", 0.64], [-1.1, 4.0, -4.8, "4 Ge at 2.39–2.41 Å", 0.34], [11.2, -9.1, 0.1, "4 Ge at 2.40 Å", 0.05, "between the dislocations"]]}, "structures_in_r²SCAN": {"about": "Of the main states. Atoms are given in Å from the guest, with z along the line, and at the core y normal to {111}. The crystal's nearest neighbours are 2.46 Å apart. A Löwdin charge depends on its basis, and suits only a comparison of the two places.", "clean_core": {"period_ang": 8.03, "in_8.03_ang_of_line": {"rings_of_3_4_5_or_7_atoms": {"5": 3}, "atoms_without_their_four_usual_neighbours": {}}, "shortest_and_longest_bonds_ang": {"Ge–Ge": [2.41, 2.57]}, "least_and_greatest_bond_angle_deg": [90, 126]}, "at_the_core": {"ang_from_the_core's_middle": 2.1, "side": "level with its middle", "clean_site's_Voronoi_volume_percent_over_the_crystal's": 8.5, "clean_site's_neighbours": {"Ge": 4}, "electron's_potential_energy_at_the_clean_site_over_the_far_atoms'_eV": -0.02, "nearest_atoms": "4 Ge at 2.41–2.42 Å", "ang_off_its_site": 0.04, "host_atoms_that_moved_over_0.3_bonds": 0, "Lowdin_charge_e": 0.36, "moment_added_to_the_cell_muB": 1.0, "guest's_Hirshfeld_moment_muB": 0.16, "charge_correction_eV": 0.05, "atoms": ["Pt 0.00 0.00 0.00", "Ge -0.26 -2.29 -0.69", "Ge 1.23 0.65 -1.97", "Ge -1.90 0.93 1.17", "Ge 1.24 0.92 1.87", "Ge 0.92 -3.19 1.36", "Ge -1.97 3.28 0.40", "Ge 0.18 0.01 3.90", "Ge 3.51 -0.01 1.74", "Ge 1.39 3.17 -1.89", "Ge 0.31 4.13 0.13", "Ge 0.24 -0.06 -4.14", "Ge -4.10 0.00 0.68", "Ge 3.55 -0.05 -2.24", "Ge -0.18 -2.41 3.43", "Ge 1.44 3.35 2.13", "Ge -2.60 -3.21 -0.97", "Ge 0.95 -3.34 -2.56", "Ge -1.98 1.05 3.69", "Ge 3.31 -2.47 1.53"]}, "in_the_perfect_crystal": {"nearest_atoms": "4 Ge at 2.40 Å", "ang_off_its_site": 0.02, "host_atoms_that_moved_over_0.3_bonds": 0, "Lowdin_charge_e": 0.4, "moment_added_to_the_cell_muB": 0.0, "relaxation_volume_from_the_cell's_pressure_ang3": -1.4, "atoms": ["Pt 0.00 0.00 0.00", "Ge 1.18 -0.63 1.99", "Ge -2.24 -0.85 -0.19", "Ge 0.99 -0.85 -2.01", "Ge 0.08 2.40 0.13", "Ge -3.37 0.00 1.89", "Ge 1.14 -3.14 1.94", "Ge 3.36 0.00 -1.97", "Ge -1.11 3.20 -1.93", "Ge 0.03 0.04 4.04", "Ge -2.33 -3.30 -0.06", "Ge 1.14 -3.30 -2.06", "Ge -1.14 3.32 2.04", "Ge 2.35 3.32 0.03", "Ge -0.02 -0.01 -4.07", "Ge 3.53 0.04 2.04", "Ge -3.51 -0.01 -2.09"]}}, "notes_on_the_results": {"doubts": ["Our DFT code warned of gap_may_close in HSE06 and the dielectric-dependent r²SCAN hybrid."]}, "run_times": ["r²SCAN relaxation of the host alone in the dipole's cell, with a search for lower electronic states, in our DFT code (576 atoms): 397 s on 32 vCPUs (AMD EPYC).", "a search of a defect's sites and shapes, with the learned potential PET-MAD, 2 runs (576 atoms): 162 to 239 s each on 16 vCPUs (Intel Xeon).", "r²SCAN relaxation of the defect in the dipole's cell, with a search for lower electronic states, in our DFT code, 13 runs (576 atoms): 37 to 52 s each on one H100.", "relaxations with a learned potential, and not DFT, 9 runs (576 atoms): 6 to 16 s each on one shared H100.", "HSE06 single point of the defect in the dipole's cell, with a search for lower electronic states, in our DFT code, 3 runs (576 atoms): 60 to 69 s each on one H100.", "HSE06 single point of the host alone in the dipole's cell, with a search for lower electronic states, in our DFT code (576 atoms): 48 s on one H200.", "r²SCAN relaxation of carriers that the clean core traps, in the dipole's cell, with a search for lower electronic states, in our DFT code, 2 runs (576 atoms): 408 to 462 s each on 32 vCPUs (AMD EPYC).", "dielectric-dependent r²SCAN hybrid single point of the defect in the dipole's cell, with a search for lower electronic states, in our DFT code (576 atoms): 72 s on one H100.", "dielectric-dependent r²SCAN hybrid single point of the host alone in the dipole's cell, with a search for lower electronic states, in our DFT code (576 atoms): 66 s on one H200.", "r²SCAN relaxation of the host alone in the perfect supercell, with a search for lower electronic states, in our DFT code (576 atoms): 359 s on 32 vCPUs (AMD EPYC).", "r²SCAN relaxation of the defect in the perfect supercell, with a search for lower electronic states, in our DFT code, 5 runs (576 atoms): 676 to 947 s each on 32 vCPUs (AMD EPYC).", "HSE06 single point of the defect in the perfect supercell, with a search for lower electronic states, in our DFT code, 3 runs (576 atoms): 65 to 69 s each on one H100.", "HSE06 single point of the host alone in the perfect supercell, with a search for lower electronic states, in our DFT code (576 atoms): 46 s on one H200.", "HSE06 single point of the defect in the perfect supercell, with a search for lower electronic states, in our DFT code, 2 runs (576 atoms): 56 to 59 s each on one H200.", "dielectric-dependent r²SCAN hybrid single point of the defect in the perfect supercell, with a search for lower electronic states, in our DFT code (576 atoms): 73 s on one H200.", "dielectric-dependent r²SCAN hybrid single point of the host alone in the perfect supercell, with a search for lower electronic states, in our DFT code (576 atoms): 62 s on one H200."]}